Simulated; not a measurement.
{"formula": "YAl2Si2", "space_group": "P-3m1", "property": "phonon spectrum", "method": {"name": "harmonic phonons by finite displacements in r²SCAN", "program": "The DFT code for the forces and phonopy 4.13 for the interpolation, with our own scripts for the force constants and sums", "known_error": "In our tests on crystals that r²SCAN makes metals without moments, the entropy at 298 K was typically 2% from the measured one and at worst 13% too low (13 crystals), the highest optical frequency at Γ, without any longitudinal shift, typically 4% and at worst 14% (14), and the zone's boundary wasn't tested."}, "notes": ["The force constants are from frozen waves at 8 distinct wavevectors, on a superlattice that is at least 13 Å across.", "The electrons are smeared by 0.15 eV, which weakens any anomaly that comes from the Fermi surface.", "The sums over the modes are given whether or not the crystal survives to each temperature, and leave out anharmonicity, thermal expansion and the electrons' part.", "The k-points can move a metal's low modes far: in our tests a denser mesh raised one by half in one metal, and made a large imaginary one real in another.", "An instability that the Fermi surface causes between the calculated wavevectors could be missed, as could a weak one to a uniform strain.", "The Debye temperature is that of a Debye spectrum with the same mean frequency, and can lie far from the usual one, which rests on the sound waves.", "The dispersion's lines are in the reciprocal axes of the conventional cell, and run from Γ up to the wave that doubles the primitive cell. A point with * is interpolated, which is least sure for the lowest branches, and can make a real mode imaginary."], "structure": {"cell": {"a": 4.179, "c": 6.619}, "sites": [["Y", "1a", 0, 0, 0], ["Al", "2d", "1/3", "2/3", 0.3578], ["Si", "2d", "1/3", "2/3", 0.7384]], "relaxed_in": "r²SCAN", "starting_structure": "a measured one from the Crystallography Open Database"}, "values": {"has_imaginary_modes": false, "highest_frequency_cm-1": 393, "optical_frequencies_at_gamma_cm-1": [153, 153, 174, 174, 194, 238, 341, 352, 374, 374, 385, 385], "frequencies_at_zone_boundary_cm-1": {"A": [80, 80, 123, 123, 132, 157, 179, 179, 241, 350, 355, 375, 375, 383, 383], "L": [103, 104, 131, 158, 169, 181, 186, 253, 261, 330, 345, 366, 370, 372, 379], "M": [119, 120, 133, 138, 168, 180, 196, 250, 263, 328, 350, 365, 369, 370, 376]}, "dispersion_cm-1": {"(ζ, 0, 0)": {"ζ = 0": [0, 0, 0, 153, 153, 174, 174, 194, 238, 341, 352, 374, 374, 385, 385], "ζ = 1/8*": [42, 47, 74, 156, 163, 168, 170, 196, 237, 341, 348, 373, 377, 382, 383], "ζ = 1/4": [78, 89, 118, 153, 170, 171, 177, 209, 238, 338, 344, 370, 373, 379, 380], "ζ = 3/8*": [106, 117, 127, 141, 171, 177, 192, 236, 252, 330, 350, 364, 368, 377, 377], "ζ = 1/2": [119, 120, 133, 138, 168, 180, 196, 250, 263, 328, 350, 365, 369, 370, 376]}, "(ζ, ζ, 0)": {"ζ = 0": [0, 0, 0, 153, 153, 174, 174, 194, 238, 341, 352, 374, 374, 385, 385], "ζ = 1/6*": [80, 110, 119, 151, 171, 177, 178, 215, 240, 334, 345, 366, 373, 376, 383], "ζ = 1/4": [106, 119, 130, 153, 175, 185, 192, 242, 257, 323, 339, 363, 372, 373, 389], "ζ = 1/3*": [115, 115, 128, 162, 184, 184, 193, 259, 259, 322, 322, 368, 368, 375, 393], "ζ = 1/2": [119, 120, 133, 138, 168, 180, 196, 250, 263, 328, 350, 365, 369, 370, 376]}, "(0, 0, ζ)": {"ζ = 0": [0, 0, 0, 153, 153, 174, 174, 194, 238, 341, 352, 374, 374, 385, 385], "ζ = 1/8*": [26, 26, 41, 149, 149, 175, 175, 192, 238, 342, 353, 374, 374, 385, 385], "ζ = 1/4*": [50, 50, 80, 140, 140, 177, 177, 183, 239, 344, 354, 374, 374, 384, 384], "ζ = 3/8*": [70, 70, 113, 129, 129, 169, 179, 179, 240, 348, 355, 375, 375, 383, 383], "ζ = 1/2": [80, 80, 123, 123, 132, 157, 179, 179, 241, 350, 355, 375, 375, 383, 383]}}, "density_of_states": {"bin_width_cm-1": 20, "percent_of_modes": [0, 0, 0, 1, 3, 10, 7, 6, 12, 9, 1, 3, 6, 2, 0, 0, 7, 7, 21, 6]}, "mean_frequency_cm-1": 244, "mean_frequency_by_element_cm-1": {"Y": 131, "Al": 253, "Si": 290}, "debye_temperature_of_the_mean_frequency_K": 468, "widest_gap_cm-1": 57, "branch_groups": [{"branches": 9, "range_cm-1": [0, 263], "kinetic_energy_percent": {"Al": 43, "Y": 33, "Si": 24}}, {"branches": 2, "range_cm-1": [320, 355], "kinetic_energy_percent": {"Si": 79, "Al": 20}}, {"branches": 4, "range_cm-1": [362, 393], "kinetic_energy_percent": {"Si": 57, "Al": 43}}], "zero_point_energy_meV_per_atom": 45.3, "vibrational_free_energy_meV_per_atom": {"50 K": 45, "100 K": 43, "200 K": 31, "298 K": 9, "600 K": -98, "1000 K": -298}, "vibrational_entropy_J_per_K_mol_atoms": {"50 K": 1.4, "100 K": 6.4, "200 K": 17.0, "298 K": 25.2, "600 K": 41.5, "1000 K": 54.0}, "isochoric_heat_capacity_J_per_K_mol_atoms": {"50 K": 3.8, "100 K": 11.1, "200 K": 19.1, "298 K": 21.9, "600 K": 24.1, "1000 K": 24.6}, "isochoric_specific_heat_at_298_K_J_per_g_K": 0.551, "mean_on_site_force_constant_N_per_m": {"Y": 100, "Al": 116, "Si": 155}, "rms_displacement_along_one_axis_at_298_K_Å": {"Y": 0.08, "Al": 0.089, "Si": 0.081}, "rms_displacement_along_one_axis_at_0_K_Å": {"Y": 0.04, "Al": 0.054, "Si": 0.05}, "rms_displacement_by_axis_at_298_K_Å": {"Y": {"c": 0.075, "perpendicular to c": 0.083}, "Al": {"c": 0.087, "perpendicular to c": 0.089}, "Si": {"c": 0.082, "perpendicular to c": 0.08}}}, "measured": ["Measured: Debye temperature 390 K (CaAl2Si2 type, polycrystal, calorimetric, sample contains up to 5% Al impurity, relaxation calorimetry).", "Measured: Debye temperature 390 K (CaAl2Si2 type, polycrystal, calorimetric, trace of Al impurity, relaxation calorimetry)."], "ground_state": {"method": "r²SCAN", "program": "dft", "energy_above_hull_meV_per_atom": 0, "magnetic_order": "none"}, "notes_on_the_results": {"notes": ["The zone's boundary is listed only where a wave doubles the cell. The softest mode there has 64% of its kinetic energy on Y, 19% on Si and 17% on Al, and moves the atoms mostly perpendicular to c. Y moves furthest."]}, "run_times": {"this_property": ["r²SCAN single point, 41 runs: from 5 s (5 atoms, 864 k-points) to 69 s (10 atoms, 432 k-points) on 16 vCPUs, summing to 15 min.", "phonopy, phonon spectrum and thermal properties from given force constants (5 atoms): 2 s on 4 vCPUs (AMD EPYC).", "phonopy, phonon density of states from given force constants (5 atoms): 2 s on 4 vCPUs (AMD EPYC).", "phonopy, phonon dispersion from given force constants (5 atoms): 1 s on 4 vCPUs (AMD EPYC).", "Together these used 4.0 vCPU-hours."]}}